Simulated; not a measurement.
{"material": "Ir(111) on Mo-ended MoB₂(0001) (rhombohedral MoB₂ structure)", "family": "metal films on borides", "design": {"metal": "Ir(111)", "substrate": "MoB2(0001):Mo"}, "interface": "Ir(111) on Mo-ended MoB₂(0001) (rhombohedral MoB₂ structure)", "metal_structure": "fcc", "model": "A clean film on a clean face, at 0 K. It is strained to a common cell with at least six of its atoms to a layer, and never to a smaller one or a multiple of that, even where the two lattices match, so it usually meets the face at many different sites. The work of adhesion is the work to part them, or twice the metal's surface energy if that is less. The contact angle follows from it by the Young–Dupré equation.", "method": "r²SCAN+rVV10 with PAW at 450 eV, in the DFT code. The learned potential PET-MAD searched for the face's reconstruction and the film's placing, and DFT relaxed the lowest that it found, with the ceramic's lower half held and the film's outer layers rigid. There is no dipole correction. Each material's crystal and surface energy, and an insulator's band edges, were calculated once beforehand, and aren't among this design's timed runs.", "check_against_measurements": {"summary": "The work of adhesion was compared with published wetting, mostly read at second hand (Samsonov 1973, Passerone 2006 and 2007, and others). Nearly all is of liquid drops, whose works were divided by 0.78, the median ratio of the liquids' measured tensions to the calculated surface energies. On 18 pairs, changes were 1.21 J/m² off, against 1.36 for predicting none. All 18 were calculated to wet fully, though 13 were measured at over 90°, perhaps on oxidised faces. Each value is then twice the metal's surface energy, whatever the substrate. With one disputed pair, Cu on TiB₂, the method is no better than predicting no change. The height is unchecked. Those pairs are all on TiB₂, ZrB₂ and HfB₂, so the other borides are unchecked, as are films of Sb, Bi and compounds.", "properties": {"work of adhesion": {"bar": "missed, with an error in a change of 1.21 J/m² where at most 0.45 was allowed, and 55% of signs right where 80% were needed", "least_change_taken_as_resolved": "1.3 J/m²"}}}, "warnings": ["This face's ending names its highest atoms, or an ionic crystal's highest cation, which needn't make up its whole outer plane."], "work_of_adhesion_J_per_m2": 5.62, "work_to_part_J_per_m2": 5.62, "work_to_part_before_sides_relax_J_per_m2": 6.06, "work_to_part_by_PET_MAD_J_per_m2": 4.97, "given_back_as_sides_relax_J_per_m2": {"film": 0.21, "ceramic": 0.23}, "contact_angle_degrees": 21, "metal_surface_energy_J_per_m2": 2.91, "ceramic_surface_energy_mean_of_both_faces_J_per_m2": 3.67, "first_layer_above_highest_ceramic_atom_angstrom": 2.27, "first_layer_to_nearest_ceramic_atom": {"Ir–B": {"least_angstrom": 3.77, "mean_angstrom": 3.98, "film_atoms": 9, "film_atoms_near_the_least": 9, "near_means_within_angstrom": 0.35}, "Ir–Mo": {"least_angstrom": 2.51, "mean_angstrom": 2.59, "film_atoms": 9, "film_atoms_near_the_least": 9, "near_means_within_angstrom": 0.35}}, "in_the_top_angstrom_of_a_cell_of_the_bare_face": "1 Mo", "area_angstrom2": 54.9, "film_principal_strains": [-0.021, -0.021], "angle_as_laid_between_film_shortest_in_plane_bond_and_face_shortest_repeat_degrees": 19.1, "k_mesh": [4, 4, 1], "crystals": ["MoB₂ is indexed in R-3m, with a = 3.010 Å, c = 20.848 Å, as DFT relaxed it. It started from the Materials Project's entry mp-2331, which PET-MAD relaxed first."], "structure_relaxed_by_PET_MAD": {"cell_angstrom": [[-7.524, 2.606, 0.0], [1.505, -7.819, 0.0], [0.0, 0.0, 32.356]], "elements": ["B", "B", "B", "B", "B", "B", "B", "B", "B", "B", "B", "B", "B", "B", "Mo", "Mo", "Mo", "Mo", "Mo", "Mo", "Mo", "B", "B", "B", "B", "B", "B", "B", "B", "B", "B", "B", "B", "B", "B", "Mo", "Mo", "Mo", "Mo", "Mo", "Mo", "Mo", "B", "B", "B", "B", "B", "B", "B", "B", "B", "B", "B", "B", "B", "B", "Mo", "Mo", "Mo", "Mo", "Mo", "Mo", "Mo", "B", "B", "B", "B", "B", "B", "B", "B", "B", "B", "B", "B", "B", "B", "Mo", "Mo", "Mo", "Mo", "Mo", "Mo", "Mo", "Ir", "Ir", "Ir", "Ir", "Ir", "Ir", "Ir", "Ir", "Ir", "Ir", "Ir", "Ir", "Ir", "Ir", "Ir", "Ir", "Ir", "Ir", "Ir", "Ir", "Ir", "Ir", "Ir", "Ir", "Ir", "Ir", "Ir", "Ir", "Ir", "Ir", "Ir", "Ir", "Ir", "Ir", "Ir", "Ir"], "positions_angstrom": [[-1.504, -4.341, 5.5], [-3.009, -1.735, 5.5], [-4.514, 0.872, 5.5], [-6.018, -1.735, 5.5], [0.001, -1.735, 5.5], [0.001, -6.948, 5.5], [-4.514, -4.341, 5.5], [-3.009, -5.21, 5.51], [-4.514, -2.603, 5.51], [-6.018, 0.003, 5.51], [0.001, -5.21, 5.51], [-1.504, -2.603, 5.51], [-3.009, 0.003, 5.51], [-6.018, -5.21, 5.51], [-3.009, -3.473, 7.093], [-4.514, -0.866, 7.093], [-6.019, 1.74, 7.093], [0.0, -3.473, 7.093], [-1.504, -0.866, 7.093], [-1.504, -6.079, 7.093], [-6.019, -3.473, 7.093], [-3.01, -5.212, 8.689], [-4.514, -2.605, 8.689], [-6.019, 0.001, 8.689], [-0.0, -5.212, 8.689], [-1.505, -2.605, 8.689], [-3.01, 0.001, 8.689], [-6.019, -5.212, 8.689], [-3.008, -3.474, 9.286], [-4.513, -0.868, 9.286], [-6.018, 1.739, 9.286], [0.001, -3.474, 9.286], [-1.504, -0.868, 9.286], [-1.504, -6.08, 9.286], [-6.018, -3.474, 9.286], [-3.01, -5.213, 10.894], [-4.514, -2.606, 10.894], [-6.019, 0.0, 10.894], [-0.0, -5.213, 10.894], [-1.505, -2.606, 10.894], [-3.01, 0.0, 10.894], [0.0, 0.0, 10.894], [-3.008, -3.477, 12.444], [-4.513, -0.87, 12.443], [-6.02, 1.736, 12.444], [-0.001, -3.476, 12.444], [-1.505, -0.871, 12.443], [-1.505, -6.084, 12.444], [-6.02, -3.478, 12.443], [-1.505, -4.344, 12.495], [-3.006, -1.739, 12.495], [-4.513, 0.868, 12.494], [-6.019, -1.738, 12.49], [-0.001, -1.738, 12.494], [-0.002, -6.953, 12.494], [-4.515, -4.347, 12.492], [-3.009, -5.213, 14.046], [-4.511, -2.61, 14.033], [-6.017, 0.002, 14.037], [-0.001, -5.214, 14.037], [-1.498, -2.606, 14.057], [-3.009, -0.007, 14.054], [-6.026, -5.214, 14.047], [-1.499, -4.335, 15.632], [-2.998, -1.742, 15.653], [-4.514, 0.86, 15.624], [-6.02, -1.736, 15.61], [-0.018, -1.735, 15.655], [-0.012, -6.966, 15.642], [-4.528, -4.34, 15.612], [-3.019, -5.202, 16.273], [-4.527, -2.609, 16.249], [-6.017, -0.009, 16.259], [0.019, -5.212, 16.258], [-1.476, -2.615, 16.317], [-3.026, -0.037, 16.307], [1.475, -7.797, 16.291], [-1.468, -4.418, 17.828], [-3.05, -1.942, 17.848], [-4.549, 0.91, 17.82], [-5.973, -1.724, 17.798], [0.191, -1.651, 17.854], [-0.156, -6.838, 17.839], [-4.563, -4.34, 17.802], [-6.388, -7.268, 20.296], [-7.352, -2.037, 20.032], [-11.394, -5.517, 20.045], [-6.744, -4.649, 20.186], [-12.344, -0.234, 19.993], [-8.826, -6.28, 20.234], [-11.836, -2.959, 20.098], [-9.9, -1.077, 20.143], [-9.307, -3.727, 20.085], [-7.874, -7.513, 22.459], [-8.857, -2.295, 22.425], [-5.33, -8.41, 22.422], [-8.32, -4.872, 22.444], [-6.32, -3.17, 22.397], [-10.357, -6.633, 22.401], [-5.809, -5.802, 22.445], [-11.36, -1.452, 22.413], [-10.829, -4.044, 22.435], [-10.846, 0.013, 24.642], [-10.344, -2.594, 24.642], [-8.338, -0.856, 24.642], [-9.843, -5.2, 24.642], [-7.836, -3.462, 24.642], [-5.83, -1.725, 24.642], [-7.335, -6.069, 24.642], [-5.328, -4.331, 24.642], [-4.827, -6.938, 24.642], [-6.332, -7.227, 26.856], [-7.335, -2.014, 26.856], [-11.348, -5.49, 26.856], [-6.833, -4.621, 26.856], [-12.351, -0.277, 26.856], [-8.84, -6.358, 26.856], [-11.849, -2.883, 26.856], [-9.843, -1.146, 26.856], [-9.341, -3.752, 26.856]]}, "structure_relaxed_by_DFT": {"cell_angstrom": [[-7.524, 2.606, 0.0], [1.505, -7.819, 0.0], [0.0, 0.0, 32.356]], "elements": ["B", "B", "B", "B", "B", "B", "B", "B", "B", "B", "B", "B", "B", "B", "Mo", "Mo", "Mo", "Mo", "Mo", "Mo", "Mo", "B", "B", "B", "B", "B", "B", "B", "B", "B", "B", "B", "B", "B", "B", "Mo", "Mo", "Mo", "Mo", "Mo", "Mo", "Mo", "B", "B", "B", "B", "B", "B", "B", "B", "B", "B", "B", "B", "B", "B", "Mo", "Mo", "Mo", "Mo", "Mo", "Mo", "Mo", "B", "B", "B", "B", "B", "B", "B", "B", "B", "B", "B", "B", "B", "B", "Mo", "Mo", "Mo", "Mo", "Mo", "Mo", "Mo", "Ir", "Ir", "Ir", "Ir", "Ir", "Ir", "Ir", "Ir", "Ir", "Ir", "Ir", "Ir", "Ir", "Ir", "Ir", "Ir", "Ir", "Ir", "Ir", "Ir", "Ir", "Ir", "Ir", "Ir", "Ir", "Ir", "Ir", "Ir", "Ir", "Ir", "Ir", "Ir", "Ir", "Ir", "Ir", "Ir"], "positions_angstrom": [[-1.504, -4.341, 5.5], [-3.009, -1.735, 5.5], [-4.514, 0.872, 5.5], [-6.018, -1.735, 5.5], [0.001, -1.735, 5.5], [0.001, -6.948, 5.5], [-4.514, -4.341, 5.5], [-3.009, -5.21, 5.51], [-4.514, -2.603, 5.51], [-6.018, 0.003, 5.51], [0.001, -5.21, 5.51], [-1.504, -2.603, 5.51], [-3.009, 0.003, 5.51], [-6.018, -5.21, 5.51], [-3.009, -3.473, 7.093], [-4.514, -0.866, 7.093], [-6.019, 1.74, 7.093], [0.0, -3.473, 7.093], [-1.504, -0.866, 7.093], [-1.504, -6.079, 7.093], [-6.019, -3.473, 7.093], [-3.01, -5.212, 8.689], [-4.514, -2.605, 8.689], [-6.019, 0.001, 8.689], [0.0, -5.212, 8.689], [-1.505, -2.605, 8.689], [-3.01, 0.001, 8.689], [-6.019, -5.212, 8.689], [-3.008, -3.474, 9.286], [-4.513, -0.868, 9.286], [-6.018, 1.739, 9.286], [0.001, -3.474, 9.286], [-1.504, -0.868, 9.286], [-1.504, -6.08, 9.286], [-6.018, -3.474, 9.286], [-3.01, -5.213, 10.894], [-4.514, -2.606, 10.894], [-6.019, 0.0, 10.894], [0.0, -5.213, 10.894], [-1.505, -2.606, 10.894], [-3.01, 0.0, 10.894], [0.0, 0.0, 10.894], [-3.003, -3.475, 12.437], [-4.51, -0.867, 12.436], [-6.017, 1.74, 12.439], [0.002, -3.475, 12.437], [-1.502, -0.869, 12.438], [-1.503, -6.084, 12.439], [-6.015, -3.477, 12.436], [-1.501, -4.343, 12.491], [-3.004, -1.738, 12.498], [-4.511, 0.869, 12.489], [-6.016, -1.737, 12.488], [0.003, -1.736, 12.496], [0.001, -6.951, 12.495], [-4.512, -4.343, 12.492], [-3.002, -5.21, 14.049], [-4.508, -2.606, 14.033], [-6.01, 0.002, 14.036], [0.008, -5.209, 14.036], [-1.49, -2.601, 14.056], [-3.002, -0.008, 14.055], [-6.023, -5.211, 14.045], [-1.483, -4.332, 15.655], [-2.981, -1.746, 15.673], [-4.497, 0.865, 15.649], [-6.006, -1.734, 15.621], [0.004, -1.724, 15.667], [-0.006, -6.962, 15.672], [-4.518, -4.342, 15.646], [-2.998, -5.2, 16.287], [-4.52, -2.607, 16.24], [-5.998, -0.012, 16.247], [0.031, -5.207, 16.249], [-1.466, -2.605, 16.315], [-3.011, -0.031, 16.311], [1.494, -7.798, 16.293], [-1.431, -4.38, 17.838], [-3.064, -1.948, 17.844], [-4.539, 0.901, 17.83], [-5.974, -1.728, 17.807], [0.227, -1.663, 17.834], [-0.131, -6.818, 17.841], [-4.541, -4.327, 17.819], [-6.406, -7.262, 20.236], [-7.345, -2.057, 20.037], [-11.422, -5.504, 20.048], [-6.782, -4.638, 20.194], [-12.356, -0.215, 19.991], [-8.848, -6.289, 20.197], [-11.869, -2.946, 20.102], [-9.924, -1.103, 20.127], [-9.338, -3.719, 20.077], [-7.886, -7.518, 22.41], [-8.872, -2.291, 22.388], [-5.348, -8.399, 22.388], [-8.337, -4.879, 22.402], [-6.343, -3.166, 22.384], [-10.365, -6.635, 22.378], [-5.83, -5.806, 22.406], [-11.378, -1.449, 22.386], [-10.848, -4.044, 22.394], [-10.864, 0.016, 24.611], [-10.362, -2.59, 24.611], [-8.356, -0.853, 24.611], [-9.86, -5.197, 24.611], [-7.854, -3.459, 24.611], [-5.848, -1.722, 24.611], [-7.352, -6.066, 24.611], [-5.346, -4.328, 24.611], [-4.844, -6.934, 24.611], [-6.349, -7.224, 26.825], [-7.352, -2.011, 26.825], [-11.365, -5.486, 26.825], [-6.851, -4.618, 26.825], [-12.368, -0.274, 26.825], [-8.857, -6.355, 26.825], [-11.867, -2.88, 26.825], [-9.86, -1.142, 26.825], [-9.359, -3.749, 26.825]]}, "run_times": ["search of a film's placings with PET-MAD (120 atoms): 39 s on 16 vCPUs (AMD EPYC).", "r²SCAN+rVV10 relaxation of a slab, 5 runs (36 to 120 atoms): 47 to 279 s each on 16 vCPUs (AMD EPYC, Intel Xeon)."]}